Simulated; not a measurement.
{"formula": "Cu2MgO4", "space_group": "I4_1/a", "property": "core-level shift in X-ray photoemission", "of": {"line": "Cu 2p", "reference": "copper, in space group 225"}, "method": {"name": "r²SCAN without spin–orbit coupling, with a core electron taken out of one atom in a supercell of 112 atoms, and the valence electrons relaxed (ΔSCF). Our own script subtracts the reference crystal's result", "program": "VASP 6.6.1, with our DFT code and pydefect 0.10.1 for a charged supercell's images", "known_error": "In our tests on 16 lines of oxides with a gap, 11 shifts were 0.4 to 1.5 eV above the measured ones, by 1.1 on average, and the others, which were Ti's and those of the narrow-gap Bi₂O₂Se, were up to 0.8 below them."}, "notes": ["The hole leaves the supercell charged. The screening part includes a correction of +0.23 eV for its periodic images, with the electrons' permittivity of 7.6 to 12.0 that our DFT code gives in r²SCAN.", "Counted from the valence band's top, as the known error's measurements of such crystals are too, a shift tells as much of that top as of the atom's charge. Counted from the Fermi level, as most spectra are, the line would lie higher by up to that top's real distance from the conduction band. The top is r²SCAN's, whose error differs between kinds of state, so a small shift between two crystals with unlike tops may be the functional's.", "A positive shift is a higher binding energy than the reference's. The initial-state part is from the level's depth in the ground state, and the screening part is positive where the hole is screened less well than in the reference. Satellites, vibrations and surfaces are left out.", "The level's depth is from the crystal's own cell, and the screening part from two runs of the supercell with the same settings, with the hole and without. There the hole's atom is a species of its own, and the others may have softer PAW files.", "The reference was calculated at its measured structure.", "The remaining notes are on the crystal's structure and ground state.", "In our tests on oxides and fluorides of Cu or Ag that is beyond divalent, the gap in r²SCAN was typically 45 to 65% narrower than HSE06's, which may itself be too wide."], "caution": "The crystal's structure or ground state is in some doubt; see the notes after the results.", "values": {"binding_energy_from_the_valence_band_top_eV": 933.14, "binding_energy_shift_eV": 0.44, "initial_state_part_eV": 0.69, "screening_part_eV": -0.24, "counted_from": "the valence band's top", "reference_counted_from": "the Fermi level"}, "structure": {"origin_choice": 2, "cell": {"a": 5.368, "c": 9.313}, "sites": [["Cu", "8c", 0, 0, 0], ["Mg", "4b", 0, 0.25, 0.625], ["O", "16f", 0.1569, 0.0468, 0.8272]], "relaxed_in": "r²SCAN", "starting_structure": "a calculated one from the Materials Project"}, "ground_state": {"method": "r²SCAN", "program": "our DFT code", "energy_above_hull_meV_per_atom": 12, "magnetic_order": "none"}, "notes_on_the_results": {"notes": ["The remaining notes are on the crystal's structure and ground state.", "The crystal's relaxation moved far from the starting structure."]}, "run_times": {"this_property": ["Our DFT code, r²SCAN DFPT permittivity and Born charges with their ground state (14 atoms, 245 k-points, further k-points of its own for the field's response): 8 s on 16 vCPUs (AMD EPYC).", "pydefect, image-charge correction: 1 s on 4 vCPUs (AMD EPYC).", "Its runs, timed or not, include those on its reference."]}}